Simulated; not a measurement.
{"formula": "Sn2S3", "space_group": "P2_1/m", "property": "surface energy and band edges", "of": {"face": "(1 0 0)", "terminations": ["Sn, with S at 0.87 Å beneath it as cut", "S, with SnS at 0.66 Å beneath it as cut"]}, "method": {"name": "r²SCAN+rVV10 on a slab, with HSE06 for the band edges that are marked so", "program": "dft", "known_error": "In our tests on ten faces, ionisation energies were on average 0.4 eV off in HSE06 and 0.8 in r²SCAN, and up to 1.1 and 1.7 too low (MgO), and seven faces' affinities 0.3 and 0.4 eV off on average, and up to 0.9 and 1.2; the surface energy is untested."}, "notes": ["Layers, chains or molecules can stay where the learned potential left them, with forces under the limit, so the outer atoms' moves are unsure.", "The cut breaks 9.4 Sn–S (2.53 to 2.66 Å) bonds per nm², for the two new faces together.", "The slab's two sides differ, so its energy and stress are their means, and any pair of numbers is in the order of the terminations.", "The slab is bare and stoichiometric. A learned potential (PET-OMat) chose its cut and starting positions, from which r²SCAN+rVV10 relaxed it, with its middle held. A reconstruction may have been missed.", "The values leave out spin–orbit coupling."], "caution": "Some of these results are doubtful; see the notes after them.", "values": {"mean_surface_energy_J_per_m2": 0.34, "ionisation_energy_eV": [4.8, 5.28], "electron_affinity_eV": [4.25, 4.73], "ionisation_energy_hse06_eV": [4.99, 5.5], "electron_affinity_hse06_eV": [4.04, 4.55], "mean_tensile_surface_stress_averaged_over_directions_N_per_m": 0.4, "outer_atoms_move_out_from_slab_middle_A": [{"Sn": 0.08}, {"S": 0.59}]}, "measured": ["Measured on Sn2S3 (Pnma): electron affinity 3.56 eV (single crystal, 300 K, XPS and IPES).", "Measured on Sn2S3 (Pnma): ionisation energy 4.66 eV (single crystal, 300 K, XPS).", "Measured on Sn2S3 (Pnma): ionisation energy 4.66 eV (single crystal, XPS valence band edge and secondary electron cutoff)."], "structure": {"cell": {"a": 7.651, "b": 3.755, "c": 8.511, "beta": 98.19}, "sites": [["Sn", "2e", 0.1163, 0.25, 0.3408], ["Sn", "2e", 0.6715, 0.25, 0.1319], ["S", "2e", 0.1152, 0.25, 0.8987], ["S", "2e", 0.5564, 0.25, 0.8297], ["S", "2e", 0.7972, 0.25, 0.4401]], "relaxed_in": "r²SCAN+rVV10", "starting_structure": "a calculated one from the Alexandria database", "slab": {"atoms": 30, "thickness_A": 22.7, "surface_cell": {"a": 3.76, "b": 8.51, "gamma": 90.0}}}, "ground_state": {"method": "r²SCAN+rVV10", "program": "dft", "energy_above_hull_meV_per_atom": 72, "magnetic_order": "none"}, "notes_on_the_results": {"notes": ["Relaxing moves Sn atoms by up to 1.2 Å, so the values are of a face that has rearranged, and may no longer end as it was cut.", "Another cut of this face gives 0.32 J/m², as the mean of its two sides.", "The remaining notes are on the crystal's structure and ground state.", "The crystal lies 72 meV per atom above another structure of this formula, a measured one (COD 9011236) in space group Pnma.", "At its size, the gap in r²SCAN+rVV10 is typically 20 to 40% too narrow, by our tests, and can be under half the real one."]}, "run_times": {"this_property": ["The learned potential PET-OMat, first guess at the structure, which DFT may not use (10 atoms): 12 s on 4 vCPUs (Intel Xeon).", "The learned potential PET-OMat, screening and relaxations of candidate slabs, 3 runs (at most 128 atoms): from 42 s (1 face) to 4.3 min (14 faces) on 16 vCPUs, summing to 6.1 min.", "r²SCAN+rVV10 relaxation in a fixed cell, 8 runs (18 k-points, cell with vacuum): from 25 s (20 atoms, 7 steps) to 52 s (30 atoms, 8 steps) on 16 vCPUs (Intel Xeon), summing to 4.8 min.", "r²SCAN+rVV10 single point, 19 runs: from 5 s (10 atoms, 160 k-points) to 2.9 min (60 atoms, 64 k-points, cell with vacuum) on 16 vCPUs, summing to 13 min.", "r²SCAN+rVV10 single point, 5 runs: from 13 s (10 atoms, 128 k-points) to 26 s (20 atoms, 10 k-points, cell with vacuum) on 4 vCPUs (Intel Xeon), summing to 1.8 min.", "r²SCAN+rVV10 single point with band energies, 4 runs (cell with vacuum): from 51 s (40 atoms, 24 k-points, bands at 21 k-points) to 81 s (30 atoms, 32 k-points, bands at 26 k-points) on 16 vCPUs (Intel Xeon), summing to 4.3 min.", "r²SCAN+rVV10 single point with band energies, 2 runs (10 atoms, bands at 1 k-point): 9 s (80 k-points) and 11 s (72 k-points) on 4 vCPUs (Intel Xeon).", "HSE06 single point with band energies (10 atoms, 72 k-points, bands at 5 k-points): 26 s on 16 vCPUs (AMD EPYC).", "HSE06 single point, 4 runs (cell with vacuum): from 62 s (20 atoms, 15 k-points) to 1.8 min (20 atoms, 10 k-points) on 16 vCPUs (Intel Xeon), summing to 5.5 min.", "Together these used 9.2 vCPU-hours.", "These runs were for 5 cuts of its faces together."]}}